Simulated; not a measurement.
{"formula": "Hf4TiN4", "space_group": "I4/m", "property": "vacancy", "of": {"defect": "Hf vacancy", "ends_as": "Ti on Hf's site, 4.5 Å from a vacancy of Ti", "charge": 0}, "method": {"name": "r²SCAN supercell, relaxed in a fixed cell", "program": "dft", "known_error": "In 25 pure metals the vacancy's energy was 0.3 eV from the measured one on average and up to 1.1 eV off; no alloy or metallic compound was checked, and of magnetic compounds only two oxides, whose O vacancies were 0.3 and 0.9 eV too high."}, "notes": ["It is in a ferromagnetic supercell of 72 atoms that repeats every 9.9 Å.", "In the compound the chemical potential of Hf is at most its element's, and wherever it is lower, the vacancy costs less by as much.", "The values leave out spin–orbit coupling."], "caution": "The crystal's structure or ground state is in some doubt; see the notes after the results.", "structure": {"cell": {"a": 7.014, "c": 4.55}, "sites": [["Hf", "8h", 0.1961, 0.3943, 0], ["Ti", "2a", 0, 0, 0], ["N", "8h", 0.0979, 0.7018, 0]], "relaxed_in": "r²SCAN", "starting_structure": "a calculated one from the Alexandria database"}, "values": {"formation_energy_with_its_atom_put_in_its_element_eV": 2.2, "the_same_with_no_atom_moved_eV": 3.56, "element_as": "hcp Hf (space group P6_3/mmc)", "change_of_net_moment_muB": null}, "ground_state": {"method": "r²SCAN", "program": "dft", "energy_above_hull_meV_per_atom": 53, "magnetic_order": "ferromagnetic", "kind_of_order_is_decided_in_this_method": false}, "notes_on_the_results": {"notes": ["Relaxing moves the nearest atoms: 5 N by 0.01 to 0.14 Å inwards. One Ti atom moves into the empty site and leaves its own, so the defect is an antisite, 4.5 Å from a vacancy of Ti. The distances that shorten by 0.4 Å or more, to under 3.6 Å, are 1 N–Ti from 4.97 to 2.03 Å, 1 N–Ti from 6.66 to 2.11 Å, 2 Hf–Ti from 7.01 to 3.08 Å, 1 Ti–Ti from 7.01 to 2.94 Å, 2 Hf–Ti from 5.44 to 3.10 Å, 1 Hf–Ti from 7.06 to 3.22 Å and 4 more, which may include new bonds.", "The defect is counted from a perfect supercell that has only 2.2 μB at these runs' smearing and k-points, against 2.8 at the crystal's own, so its moment is unsure.", "A learned potential (PET-OMat) gave DFT its first guess, and found no other low minimum by pushing the atoms around this vacancy. The potential also relaxed nearby atoms of other elements into the empty site. Only its lowest result was a further starting structure for DFT, with one Ti moved in from 4.5 Å away, though the nearest Ti lies at 3.1 Å. That led to the lowest form. No run began with a new bond between the anions around the site that the Ti left, which might lower the form with the moved Ti. A form with the site still empty could persist behind a barrier, which wasn't calculated. Such a search can miss a still lower form. Also relaxed: the same site from its first guess, 0.71 eV higher (its largest move is N's 0.09 Å).", "The remaining notes are on the crystal's structure and ground state.", "The magnetic order is undecided, since the lowest states are too close to rank with confidence. DFT often gives a metal weak moments that the real one lacks, so this one's may not be real."]}, "run_times": {"this_property": ["The learned potential PET-OMat, relaxations of a supercell with a vacancy (71 atoms, 1 defect position): 31 s on 16 vCPUs (AMD EPYC).", "r²SCAN relaxation in a fixed cell (71 atoms, 16 k-points, spin-polarised, 5 steps): 3.0 min on 16 vCPUs (AMD EPYC).", "r²SCAN single point, 3 runs (spin-polarised): from 90 s (71 atoms, 16 k-points) to 16 min (71 atoms, 200 k-points) on 16 vCPUs (AMD EPYC), summing to 20 min.", "r²SCAN single point (9 atoms, 128 k-points, spin-polarised): 36 s on 4 vCPUs (AMD EPYC).", "r²SCAN relaxation in a fixed cell, 2 runs (16 k-points, spin-polarised, 5 steps): 4.3 min (72 atoms) and 5.8 min (71 atoms) on 16 vCPUs (Intel Xeon).", "r²SCAN single point (71 atoms, 200 k-points, spin-polarised): 28 min on 32 vCPUs (Intel Xeon).", "r²SCAN single point (71 atoms, 16 k-points, spin-polarised): 7.9 min on 4 vCPUs (Intel Xeon).", "Together these used 24 vCPU-hours.", "Its runs, timed or not, include those on the perfect crystal, but not any shared ones behind its element's energy.", "Besides those, the learned potential PET-OMat, relaxations with an atom of another element moved into the empty site: 19 min on 16 vCPUs (AMD EPYC), for 64 vacancies at once."]}}